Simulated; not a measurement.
{"material": "amorphous Mg₀.₇Ta₀.₃O₁.₄₅ on Ge", "family": "amorphous insulators on silicon, germanium and other cubic channels", "design": {"channel": "Ge", "host": "Mg", "guest": "Ta", "share": 0.3, "nitrogen": 0}, "what": "one periodic stack of amorphous Mg₀.₇Ta₀.₃O₁.₄₅ and Ge(001), with two interfaces", "formula": "Mg42Ta18Ge88O103", "method": "A stack is periodic, with two abrupt interfaces on Ge(001), and has no native oxide, interlayer, hydrogen or fixed charge. The insulator has just enough extra anions to take the electrons of the faces' cut bonds. The insulator was melted and quenched between the faces by the learned potential PET-MAD, with every mass set to 25 u, under restraints that keep the channel whole, its back bonds free of anions, the anions apart and the film unpolarised. Then r²SCAN relaxed it for up to about eight steps at one k-point, with the channel's inner planes held, and lined up the two sides by the potentials at their atoms. The insulator's edges are medians over 6 cells of the glass alone, which PET-MAD quenched and r²SCAN relaxed. They are from PBE0 with 1/ε∞ of exact exchange, in one snapshot of PET-MAD's zero-point and 300 K vibrations. The channel's edges are HSE06's at r²SCAN's lattice, with the valence edge raised as spin–orbit coupling raises r²SCAN's. The code is our DFT code, but for the channel's lattice and spin–orbit shift and the glass's ε∞, which are VASP's.", "check_against_measurements": {"summary": "This method failed its check, against internal photoemission from one group on 12 channels and photoemission from seven groups on silicon. Between channels, a change in the insulator's conduction edge over the channel's valence edge was 0.68 eV off (root mean square), where 0.5 was allowed and predicting no change gives 0.70. A change of insulator was 0.69 eV off for electrons, against 0.64, and 0.87 for holes, against 0.92. Without silica, both were about twice as far off as predicting no change. Against internal photoemission, the conduction edges of insulators other than silica lay 0.5 eV too low on silicon, on average, and 0.5 eV too high on germanium. Barriers for holes were 0.7 eV too high on average, and Al₂O₃'s and HfO₂'s on silicon 0.9 to 2.3 eV too high. Nine of the alloy channels weren't compared, SiGe among them. The channel's gap, which the barrier for electrons subtracts, is unchecked, as are the density, the permittivity and the bonds.", "properties": {}}, "caveats": ["The potential feels no long-range field, and it sets where the ions near the interface end up, and so the interface's dipole. Melting eight pairs again in r²SCAN moved their mean barriers by up to 0.7 eV, and the standard errors leave that out.", "A stack has a gap if r²SCAN gives it over 0.3 eV at its one k-point. The others are averaged in, and the mean is unsound if they are the majority.", "By our own rule, a cell is partly crystallised if its cations' strongest Bragg peak is over half a perfect crystal's. Glassy ones have 0.15 to 0.4 of it, and some lie between.", "The hybrid's gaps of these glasses can miss those of real films by about 2 eV either way. Silica's is 9.9 eV against a measured 8.9 (Afanas'ev and Stesmans, 2000)."], "this_stack": {"electron_barrier_ev": 2.657, "hole_barrier_ev": 2.967, "r2scan_gap_at_one_k_point_ev": 0.879}, "mean_of_all_stacks": {"electron_barrier_ev": 2.639, "hole_barrier_ev": 2.986, "percent_with_a_gap": 90.0}, "partly_crystallised": false, "strongest_bragg_peak_of_the_cations": 0.148, "mean_atom_of_the_channel_faces": {"bonds_to_insulator_anions": 2.062, "bonds_to_insulator_cations": 0.312, "bonds_along_the_face": 0.0, "share_with_under_four_bonds": 0.0}, "largest_force_left_ev_angstrom": 0.129, "quench_ps": 14.7, "structure_from_learned_potential": {"lattice_angstrom": [[11.361, 0.0, 0.0], [0.0, 11.361, 0.0], [0.0, 0.0, 32.333]], "sites_fractional": [["Ge", 0.0205, 0.0307, 0.4321], ["Ge", 0.2195, 0.246, 0.442], ["Ge", 0.9917, 0.5018, 0.4392], ["Ge", 0.2716, 0.7843, 0.4424], ["Ge", 0.485, 0.9933, 0.438], ["Ge", 0.7797, 0.2842, 0.4391], ["Ge", 0.5167, 0.5039, 0.4347], ["Ge", 0.7011, 0.7387, 0.4513], ["Ge", 0.1211, 0.383, 0.3941], ["Ge", 0.3718, 0.1392, 0.3989], ["Ge", 0.131, 0.8808, 0.395], ["Ge", 0.3695, 0.6275, 0.3986], ["Ge", 0.6377, 0.3813, 0.392], ["Ge", 0.8754, 0.1379, 0.3929], ["Ge", 0.6227, 0.8771, 0.3968], ["Ge", 0.8637, 0.6418, 0.4026], ["Ge", 0.0024, 0.2559, 0.3497], ["Ge", 0.2557, 0.0073, 0.3521], ["Ge", 0.9991, 0.7519, 0.3546], ["Ge", 0.2517, 0.5033, 0.3523], ["Ge", 0.5035, 0.2525, 0.3529], ["Ge", 0.751, 0.0011, 0.3529], ["Ge", 0.4988, 0.7486, 0.3529], ["Ge", 0.7596, 0.5112, 0.3515], ["Ge", 0.125, 0.125, 0.3075], ["Ge", 0.375, 0.375, 0.3075], ["Ge", 0.125, 0.625, 0.3075], ["Ge", 0.375, 0.875, 0.3075], ["Ge", 0.625, 0.125, 0.3075], ["Ge", 0.875, 0.375, 0.3075], ["Ge", 0.625, 0.625, 0.3075], ["Ge", 0.875, 0.875, 0.3075], ["Ge", 0.0, 0.0, 0.2635], ["Ge", 0.25, 0.25, 0.2635], ["Ge", 0.0, 0.5, 0.2635], ["Ge", 0.25, 0.75, 0.2635], ["Ge", 0.5, 0.0, 0.2635], ["Ge", 0.75, 0.25, 0.2635], ["Ge", 0.5, 0.5, 0.2635], ["Ge", 0.75, 0.75, 0.2635], ["Ge", 0.125, 0.375, 0.2196], ["Ge", 0.375, 0.125, 0.2196], ["Ge", 0.125, 0.875, 0.2196], ["Ge", 0.375, 0.625, 0.2196], ["Ge", 0.625, 0.375, 0.2196], ["Ge", 0.875, 0.125, 0.2196], ["Ge", 0.625, 0.875, 0.2196], ["Ge", 0.875, 0.625, 0.2196], ["Ge", 0.0, 0.25, 0.1757], ["Ge", 0.25, 0.0, 0.1757], ["Ge", 0.0, 0.75, 0.1757], ["Ge", 0.25, 0.5, 0.1757], ["Ge", 0.5, 0.25, 0.1757], ["Ge", 0.75, 0.0, 0.1757], ["Ge", 0.5, 0.75, 0.1757], ["Ge", 0.75, 0.5, 0.1757], ["Ge", 0.125, 0.125, 0.1318], ["Ge", 0.375, 0.375, 0.1318], ["Ge", 0.125, 0.625, 0.1318], ["Ge", 0.375, 0.875, 0.1318], ["Ge", 0.625, 0.125, 0.1318], ["Ge", 0.875, 0.375, 0.1318], ["Ge", 0.625, 0.625, 0.1318], ["Ge", 0.875, 0.875, 0.1318], ["Ge", 0.003, 0.9984, 0.0854], ["Ge", 0.2532, 0.2475, 0.0871], ["Ge", 0.9949, 0.5053, 0.0878], ["Ge", 0.2491, 0.7521, 0.0875], ["Ge", 0.5118, 0.9888, 0.0877], ["Ge", 0.7479, 0.2536, 0.0889], ["Ge", 0.5045, 0.4942, 0.086], ["Ge", 0.7524, 0.7479, 0.0838], ["Ge", 0.1225, 0.3811, 0.0473], ["Ge", 0.393, 0.1208, 0.0475], ["Ge", 0.1377, 0.881, 0.0395], ["Ge", 0.3705, 0.6209, 0.0455], ["Ge", 0.6498, 0.388, 0.0409], ["Ge", 0.8723, 0.1292, 0.0461], ["Ge", 0.6315, 0.8685, 0.0362], ["Ge", 0.876, 0.6227, 0.0376], ["Ge", 0.9891, 0.267, 0.0048], ["Ge", 0.3009, 0.9821, 0.9988], ["Ge", 0.0257, 0.7394, 0.9967], ["Ge", 0.2296, 0.5134, 0.0011], ["Ge", 0.5349, 0.2337, 0.0054], ["Ge", 0.7456, 0.0273, 0.9959], ["Ge", 0.481, 0.7418, 0.9966], ["Ge", 0.7906, 0.4841, 0.9814], ["O", 0.7467, 0.2475, 0.4906], ["Ta", 0.9439, 0.8224, 0.5995], ["O", 0.1815, 0.6232, 0.5594], ["O", 0.1589, 0.0431, 0.6653], ["Mg", 0.2376, 0.3833, 0.8837], ["Mg", 0.617, 0.6883, 0.8342], ["O", 0.8172, 0.3994, 0.8675], ["O", 0.4134, 0.5092, 0.6713], ["Mg", 0.5474, 0.2434, 0.7669], ["Ta", 0.1822, 0.1858, 0.6394], ["O", 0.9561, 0.6627, 0.5759], ["O", 0.1284, 0.6205, 0.9779], ["O", 0.8447, 0.9947, 0.9554], ["O", 0.456, 0.2737, 0.9601], ["Ta", 0.0359, 0.5144, 0.5928], ["O", 0.1291, 0.1222, 0.456], ["O", 0.2791, 0.0653, 0.8292], ["Ta", 0.7743, 0.2326, 0.856], ["O", 0.2893, 0.0693, 0.9548], ["O", 0.6742, 0.6149, 0.6031], ["O", 0.9023, 0.8244, 0.7945], ["O", 0.9845, 0.1699, 0.5324], ["Mg", 0.5978, 0.8637, 0.7536], ["Mg", 0.4355, 0.8303, 0.9146], ["Mg", 0.4166, 0.3431, 0.6932], ["O", 0.7767, 0.7012, 0.8736], ["Mg", 0.7811, 0.4755, 0.6006], ["O", 0.5506, 0.037, 0.4842], ["Mg", 0.223, 0.2445, 0.7375], ["O", 0.0693, 0.4873, 0.7096], ["O", 0.1455, 0.3999, 0.5632], ["Mg", 0.2837, 0.5039, 0.5906], ["O", 0.0735, 0.8786, 0.7206], ["Ta", 0.5378, 0.389, 0.8488], ["Ta", 0.5856, 0.5522, 0.7455], ["O", 0.4762, 0.6712, 0.9479], ["Ta", 0.5837, 0.9466, 0.8518], ["O", 0.0735, 0.8122, 0.6293], ["O", 0.2252, 0.3119, 0.4911], ["O", 0.4839, 0.7933, 0.8557], ["O", 0.1048, 0.6343, 0.7743], ["O", 0.6368, 0.1553, 0.7195], ["O", 0.8097, 0.8214, 0.6335], ["Mg", 0.8082, 0.8657, 0.9155], ["O", 0.3962, 0.8691, 0.977], ["Mg", 0.1065, 0.5524, 0.8366], ["O", 0.7471, 0.0291, 0.5348], ["O", 0.519, 0.2621, 0.5493], ["O", 0.732, 0.8597, 0.7151], ["O", 0.0611, 0.703, 0.8687], ["O", 0.6197, 0.5297, 0.8595], ["O", 0.0768, 0.2135, 0.9638], ["O", 0.8787, 0.3469, 0.9755], ["Mg", 0.7614, 0.7152, 0.6805], ["O", 0.4235, 0.3206, 0.81], ["O", 0.4975, 0.0255, 0.8041], ["Mg", 0.5289, 0.1547, 0.9218], ["O", 0.9279, 0.5809, 0.8163], ["O", 0.4893, 0.5212, 0.7953], ["Ta", 0.4804, 0.8764, 0.6128], ["Mg", 0.07, 0.708, 0.522], ["O", 0.2663, 0.1778, 0.5892], ["O", 0.567, 0.9529, 0.6544], ["O", 0.2576, 0.7224, 0.699], ["O", 0.5642, 0.385, 0.726], ["O", 0.7135, 0.0653, 0.849], ["O", 0.163, 0.5145, 0.633], ["Mg", 0.8901, 0.3183, 0.5181], ["Mg", 0.4915, 0.0753, 0.6959], ["O", 0.6016, 0.6178, 0.4586], ["O", 0.6424, 0.4956, 0.535], ["Mg", 0.1816, 0.7706, 0.7508], ["O", 0.2915, 0.4337, 0.9599], ["O", 0.6938, 0.784, 0.5038], ["O", 0.6516, 0.584, 0.6893], ["O", 0.3961, 0.1706, 0.7415], ["Mg", 0.7452, 0.5402, 0.8997], ["Mg", 0.1986, 0.4815, 0.5112], ["O", 0.6647, 0.3229, 0.8091], ["O", 0.2222, 0.7547, 0.4924], ["O", 0.5173, 0.704, 0.7419], ["Mg", 0.2699, 0.2465, 0.9568], ["O", 0.1945, 0.3919, 0.8223], ["Ta", 0.976, 0.5607, 0.7486], ["Mg", 0.0885, 0.8584, 0.8971], ["Mg", 0.4581, 0.1656, 0.5965], ["Ta", 0.3465, 0.0162, 0.7748], ["O", 0.4115, 0.4323, 0.8845], ["O", 0.8699, 0.2001, 0.8114], ["O", 0.2688, 0.8656, 0.8888], ["O", 0.9338, 0.0006, 0.5919], ["O", 0.6414, 0.8969, 0.9043], ["O", 0.4961, 0.2148, 0.6551], ["O", 0.6608, 0.851, 0.811], ["Mg", 0.8903, 0.2489, 0.7526], ["O", 0.8256, 0.2946, 0.6938], ["O", 0.653, 0.4, 0.6378], ["O", 0.6277, 0.1241, 0.9758], ["Mg", 0.0385, 0.6059, 0.9231], ["Mg", 0.4707, 0.483, 0.9412], ["Ta", 0.5005, 0.4234, 0.5339], ["O", 0.9088, 0.4286, 0.5613], ["O", 0.8933, 0.4197, 0.762], ["Mg", 0.4194, 0.7731, 0.6986], ["Ta", 0.9087, 0.0184, 0.5313], ["O", 0.2927, 0.4258, 0.7401], ["O", 0.895, 0.674, 0.7178], ["O", 0.0616, 0.5591, 0.4833], ["Mg", 0.3202, 0.7704, 0.8377], ["O", 0.9921, 0.7803, 0.945], ["O", 0.7331, 0.1416, 0.6372], ["Ta", 0.675, 0.2562, 0.6734], ["O", 0.4901, 0.3984, 0.4741], ["Mg", 0.1882, 0.8606, 0.6679], ["O", 0.9747, 0.8565, 0.5381], ["Mg", 0.6345, 0.6675, 0.5465], ["Ta", 0.9118, 0.7353, 0.8416], ["Mg", 0.9432, 0.3735, 0.9115], ["O", 0.2587, 0.2815, 0.676], ["O", 0.9, 0.3808, 0.4589], ["O", 0.4518, 0.0242, 0.8903], ["O", 0.2698, 0.2193, 0.8968], ["O", 0.1076, 0.0288, 0.8988], ["Mg", 0.8954, 0.8456, 0.7358], ["O", 0.2824, 0.6056, 0.8231], ["Ta", 0.5518, 0.5515, 0.6397], ["Mg", 0.2316, 0.5468, 0.6891], ["O", 0.9158, 0.0293, 0.6804], ["Mg", 0.9816, 0.3657, 0.678], ["O", 0.8827, 0.2044, 0.8989], ["O", 0.0474, 0.2243, 0.7203], ["O", 0.9325, 0.984, 0.4736], ["Mg", 0.9042, 0.1275, 0.6318], ["O", 0.8814, 0.54, 0.9378], ["O", 0.4963, 0.7198, 0.6427], ["O", 0.6587, 0.4867, 0.951], ["Mg", 0.5874, 0.9157, 0.5266], ["O", 0.0313, 0.245, 0.6306], ["O", 0.4915, 0.7774, 0.5575], ["O", 0.6047, 0.2651, 0.8828], ["O", 0.9274, 0.4868, 0.6363], ["O", 0.2872, 0.8609, 0.7865], ["Mg", 0.9792, 0.0967, 0.9299], ["O", 0.0861, 0.4638, 0.8933], ["O", 0.3649, 0.529, 0.5243], ["O", 0.3927, 0.8767, 0.4567], ["Mg", 0.153, 0.2385, 0.5418], ["Mg", 0.8671, 0.997, 0.8188], ["O", 0.3328, 0.897, 0.6319], ["O", 0.4405, 0.935, 0.7286], ["Mg", 0.795, 0.4607, 0.8103], ["Ta", 0.2702, 0.0536, 0.8865], ["O", 0.5095, 0.0068, 0.5744], ["Mg", 0.7418, 0.9697, 0.6682], ["O", 0.9207, 0.8957, 0.8699], ["Ta", 0.0391, 0.0475, 0.7207], ["O", 0.4582, 0.4811, 0.5921], ["O", 0.1961, 0.0704, 0.7504], ["Mg", 0.6272, 0.1548, 0.5182], ["Mg", 0.3336, 0.7007, 0.5358], ["O", 0.7067, 0.5873, 0.7802], ["Ta", 0.3224, 0.4611, 0.7958], ["O", 0.9279, 0.0342, 0.762]]}, "structure_after_r2scan": {"lattice_angstrom": [[11.361, 0.0, 0.0], [0.0, 11.361, 0.0], [0.0, 0.0, 32.333]], "sites_fractional": [["Ge", 0.015, 0.0258, 0.4309], ["Ge", 0.2129, 0.2404, 0.4407], ["Ge", 0.9851, 0.496, 0.4379], ["Ge", 0.2664, 0.7791, 0.4414], ["Ge", 0.4765, 0.9885, 0.4371], ["Ge", 0.7749, 0.2805, 0.4376], ["Ge", 0.5116, 0.5016, 0.4335], ["Ge", 0.6924, 0.7358, 0.4505], ["Ge", 0.117, 0.3802, 0.3937], ["Ge", 0.3672, 0.1369, 0.399], ["Ge", 0.127, 0.8774, 0.3946], ["Ge", 0.3648, 0.6241, 0.3983], ["Ge", 0.6333, 0.3798, 0.3915], ["Ge", 0.872, 0.1347, 0.3923], ["Ge", 0.6168, 0.876, 0.3966], ["Ge", 0.859, 0.639, 0.4031], ["Ge", 0.9994, 0.2531, 0.3491], ["Ge", 0.2529, 0.0049, 0.3517], ["Ge", 0.996, 0.7484, 0.3539], ["Ge", 0.249, 0.5003, 0.3514], ["Ge", 0.5004, 0.2492, 0.3523], ["Ge", 0.7482, 0.9979, 0.3522], ["Ge", 0.496, 0.7455, 0.3525], ["Ge", 0.7573, 0.5089, 0.3511], ["Ge", 0.125, 0.125, 0.3075], ["Ge", 0.375, 0.375, 0.3075], ["Ge", 0.125, 0.625, 0.3075], ["Ge", 0.375, 0.875, 0.3075], ["Ge", 0.625, 0.125, 0.3075], ["Ge", 0.875, 0.375, 0.3075], ["Ge", 0.625, 0.625, 0.3075], ["Ge", 0.875, 0.875, 0.3075], ["Ge", 0.0, 0.0, 0.2635], ["Ge", 0.25, 0.25, 0.2635], ["Ge", 0.0, 0.5, 0.2635], ["Ge", 0.25, 0.75, 0.2635], ["Ge", 0.5, 0.0, 0.2635], ["Ge", 0.75, 0.25, 0.2635], ["Ge", 0.5, 0.5, 0.2635], ["Ge", 0.75, 0.75, 0.2635], ["Ge", 0.125, 0.375, 0.2196], ["Ge", 0.375, 0.125, 0.2196], ["Ge", 0.125, 0.875, 0.2196], ["Ge", 0.375, 0.625, 0.2196], ["Ge", 0.625, 0.375, 0.2196], ["Ge", 0.875, 0.125, 0.2196], ["Ge", 0.625, 0.875, 0.2196], ["Ge", 0.875, 0.625, 0.2196], ["Ge", 0.0, 0.25, 0.1757], ["Ge", 0.25, 0.0, 0.1757], ["Ge", 0.0, 0.75, 0.1757], ["Ge", 0.25, 0.5, 0.1757], ["Ge", 0.5, 0.25, 0.1757], ["Ge", 0.75, 0.0, 0.1757], ["Ge", 0.5, 0.75, 0.1757], ["Ge", 0.75, 0.5, 0.1757], ["Ge", 0.125, 0.125, 0.1318], ["Ge", 0.375, 0.375, 0.1318], ["Ge", 0.125, 0.625, 0.1318], ["Ge", 0.375, 0.875, 0.1318], ["Ge", 0.625, 0.125, 0.1318], ["Ge", 0.875, 0.375, 0.1318], ["Ge", 0.625, 0.625, 0.1318], ["Ge", 0.875, 0.875, 0.1318], ["Ge", 0.0024, 0.9978, 0.0861], ["Ge", 0.2521, 0.247, 0.0881], ["Ge", 0.994, 0.5053, 0.0882], ["Ge", 0.2492, 0.7515, 0.0881], ["Ge", 0.51, 0.989, 0.0879], ["Ge", 0.7479, 0.2527, 0.0888], ["Ge", 0.505, 0.4938, 0.0864], ["Ge", 0.752, 0.7473, 0.0843], ["Ge", 0.1195, 0.3761, 0.0482], ["Ge", 0.3878, 0.1199, 0.0478], ["Ge", 0.1368, 0.8796, 0.0403], ["Ge", 0.3685, 0.6179, 0.0461], ["Ge", 0.6456, 0.3848, 0.0403], ["Ge", 0.8704, 0.126, 0.0458], ["Ge", 0.6275, 0.866, 0.0366], ["Ge", 0.8735, 0.6211, 0.0375], ["Ge", 0.9835, 0.2666, 0.005], ["Ge", 0.2954, 0.9826, 0.9996], ["Ge", 0.0281, 0.7346, 0.9991], ["Ge", 0.2271, 0.5079, 0.0029], ["Ge", 0.5289, 0.2305, 0.0057], ["Ge", 0.739, 0.0239, 0.997], ["Ge", 0.4734, 0.7425, 0.9973], ["Ge", 0.7826, 0.4839, 0.9819], ["O", 0.7406, 0.2414, 0.4889], ["Ta", 0.9341, 0.8117, 0.5974], ["O", 0.1727, 0.6132, 0.5585], ["O", 0.1481, 0.0356, 0.6641], ["Mg", 0.2286, 0.382, 0.8837], ["Mg", 0.6011, 0.6857, 0.8329], ["O", 0.8076, 0.3951, 0.8674], ["O", 0.402, 0.4979, 0.6706], ["Mg", 0.5329, 0.2345, 0.767], ["Ta", 0.1713, 0.1784, 0.6381], ["O", 0.9477, 0.6513, 0.5738], ["O", 0.1231, 0.611, 0.9805], ["O", 0.8307, 0.9898, 0.9547], ["O", 0.4496, 0.2669, 0.9605], ["Ta", 0.0254, 0.5028, 0.5914], ["O", 0.1228, 0.1169, 0.4552], ["O", 0.2612, 0.0615, 0.828], ["Ta", 0.7625, 0.2286, 0.8568], ["O", 0.2786, 0.0665, 0.9551], ["O", 0.6635, 0.6031, 0.6026], ["O", 0.8919, 0.8242, 0.795], ["O", 0.9765, 0.1597, 0.5315], ["Mg", 0.5878, 0.8505, 0.75], ["Mg", 0.4333, 0.8356, 0.9146], ["Mg", 0.4053, 0.331, 0.6928], ["O", 0.7608, 0.7047, 0.8738], ["Mg", 0.7708, 0.4645, 0.6007], ["O", 0.5406, 0.0301, 0.4839], ["Mg", 0.2092, 0.2389, 0.7361], ["O", 0.0558, 0.4764, 0.7091], ["O", 0.1345, 0.3892, 0.5612], ["Mg", 0.2741, 0.4919, 0.5893], ["O", 0.0606, 0.8709, 0.7209], ["Ta", 0.526, 0.3859, 0.8482], ["Ta", 0.5722, 0.5435, 0.7442], ["O", 0.4706, 0.6725, 0.9486], ["Ta", 0.5654, 0.9473, 0.8486], ["O", 0.0622, 0.8017, 0.628], ["O", 0.221, 0.3034, 0.4903], ["O", 0.4699, 0.7937, 0.8543], ["O", 0.0948, 0.6222, 0.7747], ["O", 0.6228, 0.1461, 0.7191], ["O", 0.7998, 0.8087, 0.6312], ["Mg", 0.7791, 0.8778, 0.9109], ["O", 0.3909, 0.8701, 0.9781], ["Mg", 0.0938, 0.5506, 0.837], ["O", 0.7381, 0.0219, 0.5336], ["O", 0.5113, 0.2526, 0.5476], ["O", 0.7237, 0.8467, 0.7131], ["O", 0.0485, 0.7025, 0.869], ["O", 0.6116, 0.5264, 0.8581], ["O", 0.0673, 0.2123, 0.9634], ["O", 0.8734, 0.3482, 0.9765], ["Mg", 0.7544, 0.7018, 0.6787], ["O", 0.4092, 0.3186, 0.8108], ["O", 0.4818, 0.0332, 0.8045], ["Mg", 0.5221, 0.1486, 0.9219], ["O", 0.9126, 0.5809, 0.8172], ["O", 0.4772, 0.5155, 0.7953], ["Ta", 0.4691, 0.8656, 0.6129], ["Mg", 0.0626, 0.6981, 0.5204], ["O", 0.2561, 0.1692, 0.5881], ["O", 0.5573, 0.9395, 0.6545], ["O", 0.2428, 0.7122, 0.699], ["O", 0.5494, 0.3764, 0.7267], ["O", 0.7017, 0.0579, 0.8505], ["O", 0.1523, 0.499, 0.6318], ["Mg", 0.8844, 0.3088, 0.5167], ["Mg", 0.4784, 0.0666, 0.6953], ["O", 0.5937, 0.6151, 0.4582], ["O", 0.6322, 0.4878, 0.5335], ["Mg", 0.1694, 0.7615, 0.751], ["O", 0.2885, 0.4311, 0.9612], ["O", 0.6855, 0.7784, 0.5035], ["O", 0.641, 0.5732, 0.6885], ["O", 0.3822, 0.1662, 0.7405], ["Mg", 0.7349, 0.54, 0.8995], ["Mg", 0.1907, 0.4715, 0.5098], ["O", 0.6541, 0.3166, 0.8096], ["O", 0.216, 0.7449, 0.4911], ["O", 0.502, 0.6945, 0.7398], ["Mg", 0.263, 0.2438, 0.9568], ["O", 0.1831, 0.3896, 0.823], ["Ta", 0.9653, 0.55, 0.7487], ["Mg", 0.0786, 0.8568, 0.8988], ["Mg", 0.4475, 0.1571, 0.5948], ["Ta", 0.3302, 0.0113, 0.774], ["O", 0.4042, 0.4307, 0.8854], ["O", 0.8596, 0.1894, 0.8128], ["O", 0.2586, 0.8666, 0.8896], ["O", 0.9242, 0.9888, 0.59], ["O", 0.6123, 0.8998, 0.9046], ["O", 0.4848, 0.204, 0.6542], ["O", 0.6422, 0.8488, 0.8085], ["Mg", 0.8801, 0.2397, 0.7535], ["O", 0.8123, 0.2864, 0.6946], ["O", 0.6427, 0.3887, 0.6379], ["O", 0.621, 0.1201, 0.9772], ["Mg", 0.0309, 0.6055, 0.9247], ["Mg", 0.464, 0.4837, 0.9413], ["Ta", 0.4918, 0.414, 0.532], ["O", 0.897, 0.4155, 0.5613], ["O", 0.8843, 0.4103, 0.7645], ["Mg", 0.4037, 0.7646, 0.6969], ["Ta", 0.8995, 0.009, 0.5293], ["O", 0.2784, 0.4218, 0.74], ["O", 0.8852, 0.6637, 0.7181], ["O", 0.0542, 0.5498, 0.4828], ["Mg", 0.3051, 0.769, 0.8386], ["O", 0.0009, 0.7758, 0.9476], ["O", 0.7242, 0.1312, 0.6364], ["Ta", 0.6645, 0.2441, 0.6729], ["O", 0.4822, 0.394, 0.4721], ["Mg", 0.1739, 0.8508, 0.6676], ["O", 0.9657, 0.8462, 0.5359], ["Mg", 0.6264, 0.659, 0.546], ["Ta", 0.8987, 0.7356, 0.8424], ["Mg", 0.9336, 0.3726, 0.9118], ["O", 0.2461, 0.2736, 0.6753], ["O", 0.8962, 0.3735, 0.4578], ["O", 0.4363, 0.0279, 0.8887], ["O", 0.2576, 0.218, 0.8971], ["O", 0.0949, 0.0274, 0.8991], ["Mg", 0.8838, 0.8349, 0.736], ["O", 0.2722, 0.6029, 0.8244], ["Ta", 0.54, 0.5399, 0.6388], ["Mg", 0.219, 0.536, 0.688], ["O", 0.905, 0.0189, 0.678], ["Mg", 0.9684, 0.3557, 0.677], ["O", 0.8682, 0.2017, 0.9005], ["O", 0.0348, 0.2165, 0.7198], ["O", 0.9239, 0.9779, 0.4716], ["Mg", 0.8944, 0.116, 0.6291], ["O", 0.8714, 0.5399, 0.9378], ["O", 0.4842, 0.7076, 0.6418], ["O", 0.6499, 0.485, 0.9513], ["Mg", 0.5749, 0.9081, 0.526], ["O", 0.0194, 0.2358, 0.6299], ["O", 0.4818, 0.7668, 0.5573], ["O", 0.595, 0.262, 0.883], ["O", 0.9171, 0.4796, 0.6356], ["O", 0.273, 0.856, 0.7865], ["Mg", 0.9675, 0.0938, 0.9304], ["O", 0.0777, 0.4636, 0.8943], ["O", 0.3554, 0.5183, 0.5239], ["O", 0.387, 0.8705, 0.4563], ["Mg", 0.1462, 0.2274, 0.54], ["Mg", 0.8598, 0.998, 0.818], ["O", 0.3233, 0.8855, 0.6342], ["O", 0.4287, 0.928, 0.7294], ["Mg", 0.781, 0.4587, 0.8106], ["Ta", 0.2571, 0.0527, 0.8857], ["O", 0.4961, 0.9957, 0.5747], ["Mg", 0.7328, 0.9566, 0.6661], ["O", 0.9074, 0.8955, 0.8707], ["Ta", 0.0251, 0.0397, 0.7187], ["O", 0.4495, 0.4682, 0.5911], ["O", 0.184, 0.0627, 0.7485], ["Mg", 0.6213, 0.1484, 0.5159], ["Mg", 0.3249, 0.6897, 0.535], ["O", 0.6934, 0.5813, 0.7784], ["Ta", 0.3083, 0.4595, 0.7955], ["O", 0.913, 0.0312, 0.7599]]}, "definitions": "The barrier for holes is the channel's valence edge less the insulator's, and that for electrons is the insulator's conduction edge less the channel's. By our own rule, the glass's valence edge passes over one filled level for every 20 anions, which in oxides usually puts it 0.2 to 0.7 eV under the highest, and with nitrogen can put it further. Its conduction edge passes over up to as many empty levels that are spread over fewer than ten atoms.", "run_times": ["r²SCAN and HSE06 on the channel's crystal in our DFT code (8 atoms): 44 s on 16 vCPUs (Intel Xeon).", "melt, quench and vibrations of the glass with PET-MAD, 6 runs (115 atoms): 2,219 to 2,625 s each on 4 vCPUs (AMD EPYC).", "r²SCAN relaxation of the glass in our DFT code, 6 runs (115 atoms): 159 to 523 s each on 16 vCPUs (AMD EPYC).", "levels of the glass in our DFT code, once with HSE06 and twice with dielectric-dependent PBE0, 6 runs (115 atoms): 299 to 588 s each on 16 vCPUs (AMD EPYC).", "melt and quench of the insulator on the channel with PET-MAD, 10 runs (251 atoms): 782 to 1,534 s each on 16 vCPUs (AMD EPYC, Intel Xeon).", "r²SCAN relaxation of the stack in our DFT code, 10 runs (251 atoms): 276 to 658 s each on 16 vCPUs (AMD EPYC, Intel Xeon)."]}